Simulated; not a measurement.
{"formula": "Bi2Ge3O9", "space_group": "P6_3/m", "property": "point defect", "of": {"defect": "Pb on Bi's site"}, "method": {"name": "DD-RSH-CAM supercell at one k-point, with the atoms held where r²SCAN left them after a search in PBEsol, and corrected for its size", "program": "VASP 6.6.1, with our DFT code for the band gap and the permittivities, and pydefect 0.10.1 for the correction", "known_error": "Four deep acceptors' levels were 0.4 to 1.2 eV deeper than measured."}, "notes": ["Charges from +1 to −1 were calculated, in a supercell of 84 atoms whose images lie 9.9 Å apart. There, at one mean-value k-point, away from Γ, VASP relaxed seven defect structures with PBEsol, and then, with r²SCAN, the best at each charge that the defect held. A relaxation stops, often at its first step in the second functional, once it is predicted to gain under 4 meV more in the first or 8 meV in the second, and that gain is counted. One that runs out of steps may have up to 50 meV left. The size correction (after Kumagai and Oba) uses a static permittivity of 8.5 to 11.9 by axis.", "VASP then ran DD-RSH-CAM on four of the defect's structures and on the perfect cell, with the atoms held. Those are the states that were stable in r²SCAN or might become so, and the hybrid hasn't tested any other charge. The valence-band top is the perfect cell's highest level, moved by r²SCAN's step from its k-point to the true top, and the gap of 5.9 eV is DD-RSH-CAM's by our DFT code. These values leave out spin–orbit coupling, which narrows the ground state's gap by 0.15 eV. DD-RSH-CAM's share of exact exchange falls from 100% at short range to 27% at long range, which is the inverse of the crystal's electronic permittivity, and is half way between at 0.4 Å.", "Spin–orbit coupling is left out, and could move a level in the 6p shell of Pb by half an eV or more, though hardly one in its 6s shell.", "Only the nearest neighbours are listed, so longer bonds may be left out.", "In our tests on nine oxides of Zn, Cd or main-group metals, DD-RSH-CAM's gap was always wider than the measured one, by 0.7 eV on average. So this gap may be too wide, and levels may lie nearer one edge or both than is given.", "The remaining notes are on the crystal's structure and ground state.", "With spin–orbit coupling a gap in r²SCAN is usually too narrow, so it needn't be nearer the real one than the gap without."], "caution": "Some of these results are doubtful; see the notes after them.", "structure": {"cell": {"a": 7.001, "c": 9.904}, "sites": [["Bi", "4f", "1/3", "2/3", 0.0265], ["Ge", "6h", 0.2915, 0.0745, 0.25], ["O", "6h", 0.0662, 0.7999, 0.25], ["O", "12i", 0.0787, 0.6507, 0.603]], "relaxed_in": "r²SCAN", "starting_structure": "a measured one from the Crystallography Open Database"}, "values": {"host_band_gap_eV": 5.91, "stable_charges": [1, 0, -1], "transition_levels": [{"charges": "+1/0", "above_valence_band_eV": 1.31, "below_conduction_band_eV": 4.6}, {"charges": "0/-1", "above_valence_band_eV": 1.83, "below_conduction_band_eV": 4.08}]}, "ground_state": {"method": "r²SCAN", "program": "our DFT code", "energy_above_hull_meV_per_atom": 21, "magnetic_order": "none"}, "notes_on_the_results": {"notes": ["As the Fermi level rises through the gap, the defect's charge goes from +1 to 0, then −1. (+1/0) lies 1.31 eV above the valence-band top and 4.60 eV below the conduction-band bottom. (0/−1) lies 1.83 eV above the valence-band top and 4.08 eV below the conduction-band bottom.", "Counting from the valence-band top, the study from r²SCAN's energies, in HSE06's gap of 4.5 eV, has (+1/0) unsettled at 0.66 eV; (0/−1) at 1.22 eV. That puts (0/−1) 3.31 eV below HSE06's conduction-band bottom. That study's energy at a charge of 0 isn't plain r²SCAN's, whose self-interaction tends to spread a carrier. The trapped hole's energy is taken from its orbital, as calculated in the same structure without that carrier.", "At a charge of −1, it has 6 O at 2.33 to 2.76 Å, where Bi had 6 O at 2.15 to 2.72 Å. At a charge of 0, with one unpaired electron and 35% of the atoms' spin on one Pb, it has 6 O at 2.21 to 2.68 Å, where Bi had 6 O at 2.15 to 2.72 Å. At a charge of +1, it has 6 O at 2.15 to 2.43 Å, where Bi had 3 O at 2.15 Å.", "At a charge of +1, DD-RSH-CAM leaves a force of 1.1 eV/Å, net of any in the perfect cell, on an atom, so that state might gain up to some tenths of an eV by relaxing. With self-interaction taken out, the study in r²SCAN traps a hole 1.22 eV from the valence-band top, at a charge of 0. Methods can differ by half an eV or more on such a carrier, even on one structure.", "The remaining notes are on the crystal's structure and ground state.", "Without spin–orbit coupling, a wide gap in r²SCAN of an oxide of Bi is typically within about 10% of the measured edge of absorption."]}, "run_times": {"this_property": ["Our DFT code, r²SCAN DFPT permittivity and Born charges with their ground state (28 atoms, 48 k-points, 48-point k-mesh for the density and further k-points of its own for the field's response): 27 s on 16 vCPUs (AMD EPYC).", "Our DFT code, RPA@r²SCAN dielectric matrix at one q-point with its ground state (28 atoms, 4 k-points, 1,754 empty bands, 150 eV screening cutoff): 63 s on 16 vCPUs (AMD EPYC).", "Our DFT code, DD-RSH-CAM single point (28 atoms, 18 k-points): 56 s on 16 vCPUs (AMD EPYC).", "Our DFT code, r²SCAN single point, 2 runs (28 atoms): 14 s (48 k-points) and 19 s (108 k-points) on 4 vCPUs.", "Our DFT code, HSE06 single point (28 atoms, 18 k-points): 51 s on 16 vCPUs (AMD EPYC).", "Our DFT code, r²SCAN single point with band energies (28 atoms, 48 k-points, bands at 4 k-points): 9 s on 4 vCPUs (Intel Xeon 6975P-C).", "Our DFT code, r²SCAN DFPT Γ-point phonons, permittivity and Born charges with their ground state (28 atoms, 48 k-points, 48-point k-mesh for the density and further k-points of its own for the field's response): 2.8 min on 4 vCPUs (AMD EPYC 9R05).", "pydefect, finite-size charge corrections, 14 runs: 2 to 8 s each on 4 vCPUs, summing to 53 s.", "Its runs, timed or not, include those on the perfect crystal, and the semilocal search for the defect's structures."]}}